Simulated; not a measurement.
{"formula": "Ba2Ag4InGe3", "space_group": "P-4m2", "property": "relaxed structure and formation energy", "method": {"name": "r²SCAN", "program": "dft", "known_error": "On alloys and other crystals with few anions or none in our tests, it missed measured formation enthalpies by 0.05 eV per atom and volumes by 1.5% on average. Its competing phases and elements may have used any of our builds. Put on one zero, their energies agreed within 0.13 meV per atom in nine of ten, but about one magnetic run in fifty ended in another state."}, "notes": ["A learned potential took the relaxation's first steps, and DFT finished it. No distortion of lower symmetry was looked for, except any that an order of spins or orbitals brings, so the crystal may be unstable against one.", "The hull is built from a list of measured and predicted phases of these elements, in the same method. Most of those were relaxed by a learned potential and then loosely by DFT, which in a few left the potential's cell as it was.", "In our tests the cohesive energies of 22 transition metals missed by 0.4 eV per atom on average, and a compound carries its elements' errors in proportion.", "The states at the Fermi level are averaged over about 0.1 eV.", "A label such as Ag1 counts that element's sites, in the structure's order.", "The formation energy is relative to bcc Ba, fcc Ag, tetragonal In and diamond Ge.", "Our list of phases has no other structure of this formula, so none was compared."], "values": {"formation_energy_eV_per_atom": -0.311, "energy_above_hull_meV_per_atom": 86, "cohesive_energy_eV_per_atom": 3.27, "band_gap_eV": 0.0, "states_at_fermi_level_per_eV_per_atom": 0.46, "unenhanced_sommerfeld_coefficient_mJ_per_K2_per_mol_of_atoms": 1.09, "density_g_per_cm3": 7.21, "volume_Å3_per_atom": 23.93, "magnetic_order": "none", "dimensions_of_bonding": 3, "is_polar": false, "nearest_neighbours_Å": {"Ag–Ge": 2.65, "Ag–In": 2.79, "Ba–Ge": 3.5}, "neighbours": {"Ba": "6 Ge (4 at 3.50 and 2 at 3.74 Å), 8 Ag (4 at 3.53 and 4 at 3.55 Å) and 2 In at 3.74 Å [1 more Ge at 4.11 Å]", "Ag1 and Ag2": "4 Ge at 2.70 Å, 4 Ag at 3.26 Å and 4 Ba at 3.55 Å", "Ag3": "3 Ge (1 at 2.65 and 2 at 2.79 Å), 2 In at 2.79 Å and 4 Ba at 3.53 Å", "In": "4 Ag at 2.79 Å, 4 Ge at 3.26 Å and 4 Ba at 3.74 Å [distorted cuboctahedron]", "Ge1": "4 Ag at 2.79 Å, 4 In at 3.26 Å and 4 Ba at 3.74 Å [distorted cuboctahedron]", "Ge2": "5 Ag (1 at 2.65 and 4 at 2.70 Å) and 4 Ba at 3.50 Å [1 more Ba at 4.11 Å]"}, "lowest_mixture_of_other_formulas": [{"formula": "Ba2AgGe3", "space_group": "Fddd", "share_of_atoms": 0.3, "formation_energy_eV_per_atom": -0.621, "structure_is_by_analogy": true}, {"formula": "Ag", "share_of_atoms": 0.3}, {"formula": "BaAgIn2Ge", "space_group": "I4mm", "share_of_atoms": 0.25, "formation_energy_eV_per_atom": -0.465, "structure_is_by_analogy": true}, {"formula": "BaGe2", "space_group": "Pnma", "share_of_atoms": 0.15, "formation_energy_eV_per_atom": -0.631, "structure_is_from": "the Materials Project"}], "energy_above_that_mixture_meV_per_atom": 86}, "structure": {"cell": {"a": 4.604, "c": 11.288}, "sites": [["Ba", "2g", 0, 0.5, 0.239], ["Ag", "1a", 0, 0, 0], ["Ag", "1b", 0.5, 0.5, 0], ["Ag", "2g", 0, 0.5, 0.6403], ["In", "1c", 0.5, 0.5, 0.5], ["Ge", "1d", 0, 0, 0.5], ["Ge", "2g", 0, 0.5, 0.8753]], "relaxed_in": "r²SCAN", "before_relaxation": {"source": "a calculated one from the Alexandria database", "space_group": "P-4m2", "cell": {"a": 4.66, "c": 11.335}, "sites": [["Ba", "2g", 0, 0.5, 0.2395], ["Ag", "1a", 0, 0, 0], ["Ag", "1b", 0.5, 0.5, 0], ["Ag", "2g", 0, 0.5, 0.6408], ["In", "1c", 0.5, 0.5, 0.5], ["Ge", "1d", 0, 0, 0.5], ["Ge", "2g", 0, 0.5, 0.8761]]}}, "notes_on_the_results": {"notes": ["No lower state came from starting with parallel or opposed spins."]}, "run_times": {"relaxation_and_ground_state": ["The learned potential PET-MAD, first guess at the structure, which DFT may not use (10 atoms): 13 s on 4 vCPUs (AMD EPYC).", "r²SCAN single point, 9 runs: from 13 s (10 atoms, 36 k-points, spin-polarised) to 57 s (20 atoms, 64 k-points, spin-polarised, light settings) on 4 vCPUs, summing to 4.3 min.", "r²SCAN single point, 2 runs (20 atoms, 64 k-points, spin-polarised, light settings): 21 to 29 s each on 16 vCPUs (AMD EPYC).", "r²SCAN relaxation (10 atoms, 192 k-points, 5 steps): 13 s on 16 vCPUs (AMD EPYC).", "r²SCAN single point with band energies (10 atoms, 196 k-points, bands at 101 k-points): 17 s on 16 vCPUs (AMD EPYC).", "Together these used 39 vCPU-minutes."]}}